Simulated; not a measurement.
{"formula": "MnTa2Se4", "space_group": "C2/m", "property": "band gap", "method": {"name": "HSE06, without phonons or spin–orbit coupling", "program": "dft", "known_error": "In our tests HSE06 left no gap in two magnets that are measured to have one of about 1 eV or more."}, "notes": ["The calculation keeps the crystal's symmetry, so it could miss a gap that needs orbitals or charges to order, or atoms to pair.", "The remaining notes are on the crystal's structure and ground state.", "A non-collinear magnetic order, of which none was calculated, may be lower.", "Without a U, r²SCAN can turn an insulating sulfide or selenide with moments into a metal, as r²SCAN did GaV₄S₈ in our tests, though most such metals had no gap in HSE06 either.", "r²SCAN can give a metal moments that are too large, or that the real one lacks, and can choose the wrong order."], "values": {"band_gap_eV": 0.0}, "structure": {"cell": {"a": 14.242, "b": 3.485, "c": 6.315, "beta": 115.18}, "sites": [["Mn", "2a", 0, 0, 0], ["Ta", "4i", 0.2534, 0, 0.3175], ["Se", "4i", 0.1053, 0, 0.4536], ["Se", "4i", 0.3572, 0, 0.0203]], "relaxed_in": "r²SCAN", "starting_structure": "a calculated one from the Alexandria database"}, "ground_state": {"method": "r²SCAN", "program": "dft", "energy_above_hull_meV_per_atom": 23, "band_gap_eV": 0.0, "band_gap_with_spin_orbit_eV": 0.0, "magnetic_order": "antiferromagnetic"}, "notes_on_the_results": {"notes": ["The valence and conduction bands overlap, by at least 0.30 eV."]}, "run_times": {"this_property": ["HSE06 single point with band energies, 2 runs (14 atoms, 4×4×4 k-mesh, bands at 7 k-points, spin-polarised): 69 to 71 s each on 32 vCPUs (AMD EPYC).", "PBEsol+U single point, 2 runs (14 atoms, 8 k-points, spin-polarised): 9 s each on 4 vCPUs (AMD EPYC).", "PBEsol+U search for the lowest filling of the orbitals (14 atoms, 8 k-points, spin-polarised, light settings): 2.5 min on 4 vCPUs (AMD EPYC).", "Together these used 86 vCPU-minutes."]}}